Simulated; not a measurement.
{"reaction": "LaCl2(NCO) → LaCl2 + NCO", "what": "Loss of NCO from dichloro(isocyanato)lanthanum as a radical, in the gas", "ligands": {"NCO": "isocyanato"}, "about": "Each species is calculated as one uncharged molecule in vacuum, in its lowest form found, whatever its form in a real solid, liquid or vapour. Molecules are chosen to fill series, and some have never been made.", "series": ["Loss of NCO from MCl2(NCO) as a radical, in the gas", "Loss of X from LaCl2X as a radical, in the gas", "Loss of NCO from La(NCO)Z2 as a radical, in the gas"], "method": {"program": "The DFT code, in Gaussian basis sets, with all electrons and scalar relativity (X2C).", "structures": "Shapes, conformers and spins were searched with the learned potential OrbMol-v2. The lowest few of each spin were then relaxed in PBE0-D3(BJ), which also gave the harmonic vibrations. That used x2c-TZVPPall on C and H, and the energies' basis on other atoms.", "energies": "Single points on those structures, each with a search for lower electronic states, in x2c-TZVPPall (quadruple zeta from K on) with added diffuse functions, and with no counterpoise correction. Open shells are unrestricted, and so is a singlet where that lowers it. Each species has the spin that is lowest in ωB97M-V, which is the main method. ωB97M(2) is a double hybrid. Its second-order term can fail badly for a partly filled d shell, above all in the first row.", "CCSD(T)": "On restricted Hartree–Fock orbitals, in x2c-TZVPPall, plus MP2's change on going to x2c-QZVPPall with added diffuse functions. Hf to Hg instead have cc-pwCVTZ-PP and cc-pwCVQZ-PP, with core potentials. The valence is correlated, with any shells just under it, and the rest is frozen. It isn't extrapolated to a complete basis.", "thermal_terms": "An ideal gas at 1 bar, of rigid rotors with PBE0-D3(BJ)'s unscaled harmonic vibrations. The entropy of modes under about 100 cm⁻¹ is damped by Grimme's formula. Only one conformer counts, so entropies and free energies of floppy molecules are rough. All the methods share these terms, and the spin–orbit shift.", "charges_and_bond_orders": "Intrinsic charges and spin populations come from the DFT code's own form of intrinsic atomic orbitals, and bond orders are Wiberg–Mayer indices in similar orbitals.", "spin_orbit_coupling": "Its shift is that of self-consistent two-component PBE0, in a triple-zeta basis with spin–orbit core potentials on heavy atoms. A light degenerate radical has its first-order lowering instead, and a free F, Cl or Br atom has its hydride's shift plus that lowering (an atom's from the DFT code's built-in PBE atom)."}, "check_against_measurements": "This reaction counts as unchecked, as the check had too few cases like it. On 30 measured transition metals' bond enthalpies (nearly all to F, Cl or methyl, and none of them to Zr or Hf), ωB97M-V is off by a mean of 18 kJ/mol (4.8%), and passes the marks that were set beforehand.", "check_of_the_search": "Of 139 random reactions that were searched again, with 2.5 times the effort and other random starts, 0 of 263 species and 2 of 32 saddles came out over 4 kJ/mol lower. The largest fall in a barrier was 41 kJ/mol (13%). The reaction enthalpies moved by a mean of 0.1 kJ/mol (0.04%). That leaves out 1 whose repeat hadn't ended.", "products_less_reactants": {"enthalpy_at_298_K_kJ_per_mol": {"ωB97M-V": 515.4, "PBE0-D3(BJ)": 503.2, "r²SCAN-D4": 497.3, "ωB97M(2)": 510.5, "CCSD(T)": 505.6}, "agreement": "The 5 values agree on its sign. They span 18 kJ/mol, or 4% of ωB97M-V's.", "its_parts_kJ_per_mol": {"ωB97M-V electronic energy": 523.1, "spin–orbit shift": -0.6, "PBE0-D3(BJ) zero-point energy": -6.9, "heating to 298 K": -0.2}, "PBE0-D3(BJ)_entropy_at_298_K_J_per_mol_K": 146, "ωB97M-V_Gibbs_energy_at_1_bar_kJ_per_mol": {"298 K": 472, "500 K": 440, "700 K": 407}, "D3(BJ)_dispersion's_part_of_PBE0's_value_kJ_per_mol": 3.5}, "the_broken_bond_in_PBE0-D3(BJ)": {"ligand": "NCO", "distances_Å": {"La–N": 2.258}, "bond_order": 0.84, "relaxed_force_constant_N_per_m": 194, "ligand's_intrinsic_charge_e": -0.46, "ligand's_Bader_charge_e": -0.73, "electronic_energy_to_part_the_unrelaxed_fragments_kJ_per_mol": 512, "their_relaxation_afterwards_kJ_per_mol": {"the rest": -1, "the ligand": -1}}, "ceilings_on_the_rate": {"method": "A rough ceiling, as no path was searched: the equilibrium constant, times the rate at which the two products would rejoin if every collision of hard spheres 5 Å across did so, and at most kT/h. A barrier to rejoining, a change of spin or the need to line up makes the real rate lower, perhaps by powers of ten. It's the forward rate alone, in the high-pressure limit, so a small molecule at a reactor's pressure can be far slower, and a surface far faster. The rates aren't checked against measurements, and an error of 10 kJ/mol changes one 8-fold at 300 °C. The methods share their entropies, whose error can be tenfold too, and isn't in the spread.", "200 °C": {"log10_of_the_rate_per_s": {"ωB97M-V": -39.2, "PBE0-D3(BJ)": -37.8, "r²SCAN-D4": -37.2, "ωB97M(2)": -38.6, "CCSD(T)": -38.1}, "spread_across_methods_in_powers_of_ten": 2.0, "in_ωB97M-V": {"set_by": "the products' parting", "ΔH_kJ_per_mol": 514, "log10_of_the_prefactor_of_exp(−ΔH/RT)_per_s": 17.5}}, "300 °C": {"log10_of_the_rate_per_s": {"ωB97M-V": -29.2, "PBE0-D3(BJ)": -28.1, "r²SCAN-D4": -27.6, "ωB97M(2)": -28.8, "CCSD(T)": -28.3}, "spread_across_methods_in_powers_of_ten": 1.6, "in_ωB97M-V": {"set_by": "the products' parting", "ΔH_kJ_per_mol": 513, "log10_of_the_prefactor_of_exp(−ΔH/RT)_per_s": 17.5}}, "400 °C": {"log10_of_the_rate_per_s": {"ωB97M-V": -22.2, "PBE0-D3(BJ)": -21.3, "r²SCAN-D4": -20.8, "ωB97M(2)": -21.8, "CCSD(T)": -21.4}, "spread_across_methods_in_powers_of_ten": 1.4, "in_ωB97M-V": {"set_by": "the products' parting", "ΔH_kJ_per_mol": 512, "log10_of_the_prefactor_of_exp(−ΔH/RT)_per_s": 17.5}}}, "species": [{"species": "LaCl2(NCO)", "name": "dichloro(isocyanato)lanthanum", "formula": "CCl2LaNO", "spin": "singlet", "starts_relaxed": {"by the learned potential": 24, "by DFT, until clearly higher": 3}, "in_PBE0-D3(BJ)": {"bonds_to_the_centre": [{"ligand": "Cl", "count": 2, "distances_Å": {"La–Cl": 2.579}, "bond_order": 1.0, "relaxed_force_constant_N_per_m": 157, "ligand's_intrinsic_charge_e": -0.41}, {"ligand": "NCO", "count": 1, "distances_Å": {"La–N": 2.258}, "bond_order": 0.84, "relaxed_force_constant_N_per_m": 194, "ligand's_intrinsic_charge_e": -0.46}], "angles_degrees": {"Cl–La–Cl": [119], "Cl–La–N": [117]}, "centre's_charge_e": {"intrinsic": 1.27, "Bader": 2.15}, "dipole_moment_D": 2.99, "highest_filled_level_eV": -8.49, "orbital_gap_eV": 5.98, "zero_point_energy_kJ_per_mol": 37.8, "entropy_at_298_K_J_per_mol_K": 403, "strongest_harmonic_infrared_bands_[cm⁻¹,km/mol]": [[324, 346], [658, 24], [666, 25], [1422, 88], [2313, 2021]], "atoms_Å": "La 0.000 0.000 0.000; Cl -0.955 0.591 -2.322; Cl 2.285 -1.184 0.163; O -3.086 -1.021 3.294; C -2.303 -0.737 2.477; N -1.494 -0.439 1.635"}}, {"species": "LaCl2", "name": "lanthanum dichloride", "formula": "Cl2La", "spin": "doublet", "⟨S²⟩_in_ωB97M-V": 0.751, "starts_relaxed": {"by the learned potential": 8, "by DFT, until clearly higher": 3}, "in_PBE0-D3(BJ)": {"bonds_to_the_centre": [{"ligand": "Cl", "count": 2, "distances_Å": {"La–Cl": 2.543}, "bond_order": 1.11, "relaxed_force_constant_N_per_m": 169, "ligand's_intrinsic_charge_e": -0.36}], "angles_degrees": {"Cl–La–Cl": [116]}, "centre's_charge_e": {"intrinsic": 0.72, "Bader": 1.41}, "centre's_intrinsic_spin_population": 1.02, "dipole_moment_D": 4.86, "highest_filled_level_eV": -4.35, "orbital_gap_eV": 2.19, "zero_point_energy_kJ_per_mol": 4.2, "entropy_at_298_K_J_per_mol_K": 317, "strongest_harmonic_infrared_bands_[cm⁻¹,km/mol]": [[323, 160]], "atoms_Å": "La 0.000 0.000 0.000; Cl -2.368 -0.686 0.623; Cl 1.252 -1.591 -1.539"}}, {"species": "NCO", "name": "the neutral radical of the isocyanato ligand", "formula": "CNO", "smiles": "[N]=C=O", "spin": "doublet", "⟨S²⟩_in_ωB97M-V": 0.764}], "run_times": ["search over shapes, conformers and spins, with the learned potential OrbMol-v2, 3 runs (3 to 6 atoms): 10 to 26 s each on 4 vCPUs (AMD EPYC).", "PBE0-D3(BJ) relaxations and vibrations, in the DFT code, 3 runs (3 to 6 atoms): 67 to 538 s each on 4 vCPUs (AMD EPYC, Intel Xeon).", "single points in four functionals, with PBE0's charges and bond orders, in the DFT code, 3 runs (3 to 6 atoms): 20 to 116 s each on 4 vCPUs (AMD EPYC).", "PBE0 single points without and with spin–orbit coupling, in the DFT code, 3 runs (3 to 6 atoms): 10 to 23 s each on 4 vCPUs (AMD EPYC).", "CCSD(T) in a triple-zeta basis, and MP2 in a quadruple-zeta one, in the DFT code (6 atoms): 65 s on 16 vCPUs (AMD EPYC).", "CCSD(T) in a triple-zeta basis, and MP2 in a quadruple-zeta one, in the DFT code (3 atoms): 99 s on 8 vCPUs (AMD EPYC).", "CCSD(T) in a triple-zeta basis, and MP2 in a quadruple-zeta one, in the DFT code (3 atoms): 20 s on 4 vCPUs (AMD EPYC).", "PBE0-D3(BJ) single points of the two unrelaxed fragments, in the DFT code (3 atoms): 18 s on 4 vCPUs (AMD EPYC)."]}